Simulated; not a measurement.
{"material": "amorphous SiO₂/largely crystalline HfO₂ with an oxide layer of 75% Zr and 25% Gd", "family": "dipole layers between amorphous silica and largely crystalline hafnia", "design": {"dopant": "Gd", "codopant": "Zr", "share": 75}, "added_cations_1e14_per_cm2": {"Gd": 1.81, "Zr": 5.44}, "method": "Learned potentials made this structure. NEP89 quenched the two films, and PET-MAD relaxed them, and then, with every mass set to 25 u, melted the middle of the stack at 5000 K, held it at 3200 K for 4.5 ps, cooled it to 1400 K in 9 ps and then to 100 K, and relaxed it. r²SCAN in VASP at 420 eV (PAW, Γ point, dipole correction) then relaxed it for up to 12 steps, towards 0.12 eV/Å. Atoms tagged 0 stayed where the potentials put them, and those tagged 2 moved as one body. A threshold shift is the vacuum step of a blank, which is the same stack with a layer of HfO₂, less this stack's. The learned potential is poor for open 4f shells, so it melted Y in place of Gd, and only the DFT relaxation tells the two apart. There Gd is trivalent, with its 4f electrons held in the core, so their levels are left out of the gap. Our DFT code has no PAW file of Eu, Gd or Yb with 4f in the core, so VASP calculated these cells. The undoped ones are our DFT code's.", "check_against_measurements": "This method missed its check: for six elements, differences between mean shifts were 0.32 V off, where 0.25 was allowed and predicting no change gives 0.44. That supports a large change's direction, and not its size. The other quantities are unchecked. Measured with Gd alone, in other stacks: about −0.35 V from a cap of unknown dose, though +0.11 V without the gate's silicon overlayer (Caraveo-Frescas et al., Applied Physics Letters, 2012). No measured shift was compared for Zr.", "limits": "There is no silicon channel, gate metal or fixed charge, and the layer was put at the interface by hand. The potentials have no explicit long-range electrostatics. PET-MAD's energies favour large dipoles more than r²SCAN's do, so it probably exaggerates differences between layers. The slab's free faces can set its gap. The melt's height is fixed by an assumed volume for each oxide, which the added thickness mostly repeats.", "note": "This is one small glass. Its step scatters from glass to glass by 0.6 to 1.2 V, depending on the layer, so only the mean of many is a prediction. A state's shares are of its weight inside VASP's PAW spheres, and another division would give other shares.", "zero_of_the_shifts": "The blank only adds HfO₂ to HfO₂, which should shift nothing, yet its vacuum step lies 0.26 ± 0.05 V from that of the stack with no layer, for an unknown cause. So the zero of these shifts is unsure by about that much, and those from the blank were mostly more negative than the measured ones. This layer's mean shift is negative from the blank and positive from the stack with no layer, so the calculation doesn't show which way it moves a threshold.", "threshold_shift_of_all_cells_V": {"mean": -0.094, "standard_error": 0.072, "cells": 128, "mean_from_the_stack_with_no_layer": 0.171}, "r2SCAN": {"vacuum_step_hafnia_less_silica_eV": -1.302, "slab_gap_eV": 4.196, "highest_filled_state_shares": {"O": 0.89, "Si": 0.0, "Hf": 0.06, "Zr": 0.0, "Gd": 0.05}, "lowest_empty_state_shares": {"O": 0.14, "Si": 0.0, "Hf": 0.8, "Zr": 0.05, "Gd": 0.01}, "threshold_shift_V": -0.258, "largest_force_left_eV_per_angstrom": 0.304, "dopants": {"Gd": {"effective_coordination_number": 4.92, "oxygen_bond_angstrom": 2.271, "share_of_its_oxygens_on_Si": 0.2, "share_of_its_oxygens_on_Hf": 0.8}, "Zr": {"effective_coordination_number": 4.83, "oxygen_bond_angstrom": 2.062, "share_of_its_oxygens_on_Si": 0.63, "share_of_its_oxygens_on_Hf": 0.48}}, "Si_O_Si_bridges": 38, "oxygens_on_one_Si": 20, "O_O_bonds": 0}, "structure_from_the_learned_potentials": {"cell_angstrom": [10.5, 10.5, 29.0], "elements": "O O Si O O O O Si Si O O Si O O O Si O O Si Si Si O O Si O O O Si O O Si Si O O O O O Si Si O O O Si Si O O Si O O Si O O O O O O O O O Si O Si Si O O O O Si Si O O Si O Hf O Hf O Hf Hf O O Hf Hf O O O O Hf O O O O O O O Hf O Hf O Hf O Hf O O Hf O O Hf O O O Hf O Hf O O O O O Hf O O O Hf O O O O Hf Hf O Hf Hf Hf O O O Hf O O O O O Hf O Zr O Zr Gd O O Zr O O O Zr O Zr O O O O O Gd O O Zr", "tags": "01110100010100111001001000001100110001001010111011101010000110101111011111221112112122221122211211111212211122222222111112111212122112122221122211111111111111111111111", "positions_angstrom": [[2.293, 9.936, 7.094], [7.08, 0.043, 10.437], [4.667, 9.831, 16.607], [2.735, 5.58, 10.57], [10.026, 10.475, 7.3], [0.547, 8.065, 16.174], [7.614, 9.796, 5.991], [3.198, 8.731, 6.5], [0.568, 2.601, 8.567], [4.163, 1.506, 12.415], [9.346, 1.275, 5.203], [3.834, 0.222, 11.503], [1.461, 1.271, 8.575], [9.196, 4.045, 5.334], [8.105, 4.922, 12.72], [6.516, 6.533, 9.69], [8.03, 7.689, 15.723], [6.15, 9.936, 8.146], [1.002, 10.329, 7.994], [7.161, 4.196, 11.625], [3.392, 6.002, 7.376], [3.493, 7.612, 7.653], [7.873, 2.823, 11.153], [0.441, 7.893, 5.7], [5.853, 1.203, 6.185], [0.282, 7.858, 7.341], [1.754, 5.787, 7.443], [6.083, 5.442, 6.642], [7.009, 5.118, 10.313], [4.483, 0.389, 10.024], [0.398, 6.431, 8.152], [9.341, 2.633, 6.123], [5.207, 6.988, 10.56], [3.723, 3.251, 10.642], [2.081, 8.043, 5.428], [0.166, 2.857, 7.025], [4.703, 9.292, 6.018], [2.997, 4.259, 9.645], [6.062, 10.117, 6.53], [10.09, 9.16, 5.118], [5.74, 3.747, 12.241], [6.029, 2.026, 8.645], [4.242, 3.128, 12.209], [9.2, 10.286, 5.894], [0.774, 9.455, 9.343], [1.544, 3.764, 9.136], [1.217, 9.268, 10.871], [9.614, 5.577, 7.556], [9.241, 0.669, 11.907], [4.805, 7.176, 15.432], [10.007, 2.389, 9.822], [6.267, 6.156, 8.085], [5.317, 8.684, 15.669], [4.55, 5.86, 6.175], [2.13, 7.873, 10.932], [10.116, 6.56, 5.188], [7.469, 5.895, 5.868], [5.995, 3.833, 6.646], [8.076, 2.392, 7.103], [5.962, 0.518, 9.357], [4.455, 9.393, 12.186], [9.087, 5.544, 5.979], [9.338, 2.2, 11.307], [3.85, 4.76, 8.346], [2.356, 7.744, 13.435], [0.676, 5.707, 12.135], [7.671, 7.694, 9.983], [1.383, 6.384, 10.909], [6.465, 2.39, 7.128], [4.758, 6.775, 13.862], [0.306, 6.503, 9.72], [8.434, 8.07, 14.198], [6.797, 4.446, 20.053], [0.107, 3.756, 16.489], [4.641, 0.468, 21.872], [8.133, 1.73, 23.451], [4.006, 1.746, 19.089], [1.059, 5.713, 19.666], [2.839, 3.191, 18.401], [6.379, 2.881, 23.88], [4.088, 9.173, 18.021], [9.197, 8.118, 17.372], [9.88, 4.316, 22.349], [10.398, 8.874, 11.723], [4.641, 5.718, 21.866], [9.886, 0.44, 23.825], [1.13, 0.474, 21.868], [4.635, 6.978, 23.448], [1.015, 0.002, 14.551], [4.037, 4.532, 17.666], [9.889, 8.131, 23.878], [8.137, 8.446, 22.065], [4.638, 8.445, 22.06], [6.029, 7.093, 19.803], [3.32, 7.002, 16.164], [4.634, 1.73, 23.451], [8.847, 3.304, 17.622], [4.572, 10.485, 19.612], [8.028, 1.285, 14.959], [9.685, 0.977, 14.001], [6.379, 9.854, 20.246], [1.131, 1.731, 23.45], [2.72, 4.36, 20.17], [1.13, 3.198, 22.058], [1.133, 6.981, 23.445], [9.269, 9.477, 14.236], [0.0, 1.968, 15.659], [7.408, 1.503, 16.822], [6.39, 0.44, 23.823], [4.633, 3.192, 22.056], [2.883, 5.688, 23.81], [9.886, 9.568, 22.352], [8.129, 5.724, 21.868], [2.882, 4.311, 22.346], [8.131, 3.197, 22.06], [1.125, 5.721, 21.865], [6.477, 3.217, 16.499], [7.266, 1.591, 18.967], [10.066, 9.63, 20.262], [0.966, 0.43, 19.724], [2.714, 6.886, 19.218], [2.884, 8.128, 23.876], [2.771, 9.919, 20.263], [8.441, 3.122, 19.567], [8.318, 8.279, 19.17], [6.384, 5.688, 23.824], [9.771, 4.675, 20.202], [6.384, 8.13, 23.882], [8.254, 10.365, 19.59], [6.389, 9.564, 22.354], [8.141, 0.473, 21.869], [1.644, 0.861, 16.369], [7.773, 6.458, 19.872], [6.382, 4.315, 22.35], [8.24, 6.062, 17.921], [9.881, 2.882, 23.878], [2.884, 0.439, 23.818], [8.135, 6.978, 23.452], [2.882, 2.88, 23.876], [0.29, 7.228, 18.54], [1.146, 4.568, 18.03], [1.136, 8.448, 22.054], [9.88, 5.69, 23.82], [2.887, 9.564, 22.351], [9.034, 4.607, 15.377], [8.244, 9.131, 11.234], [3.441, 3.867, 13.372], [4.051, 7.512, 12.158], [3.233, 4.611, 15.344], [3.376, 10.491, 15.924], [9.681, 1.594, 19.946], [9.956, 4.932, 13.488], [1.019, 4.761, 14.994], [5.735, 5.991, 16.026], [7.485, 8.278, 12.896], [2.124, 8.013, 17.641], [9.68, 7.037, 13.861], [0.773, 8.466, 14.187], [1.355, 9.904, 17.896], [2.437, 2.784, 16.334], [8.724, 10.182, 17.559], [5.795, 0.352, 17.099], [2.202, 10.446, 11.39], [4.559, 5.656, 19.502], [1.23, 1.84, 18.278], [10.04, 2.841, 12.703], [7.384, 4.941, 16.454]]}, "structure_after_r2SCAN": {"cell_angstrom": [10.5, 10.5, 29.0], "elements": "O O Si O O O O Si Si O O Si O O O Si O O Si Si Si O O Si O O O Si O O Si Si O O O O O Si Si O O O Si Si O O Si O O Si O O O O O O O O O Si O Si Si O O O O Si Si O O Si O Hf O Hf O Hf Hf O O Hf Hf O O O O Hf O O O O O O O Hf O Hf O Hf O Hf O O Hf O O Hf O O O Hf O Hf O O O O O Hf O O O Hf O O O O Hf Hf O Hf Hf Hf O O O Hf O O O O O Hf O Zr O Zr Gd O O Zr O O O Zr O Zr O O O O O Gd O O Zr", "tags": "01110100010100111001001000001100110001001010111011101010000110101111011111221112112122221122211211111212211122222222111112111212122112122221122211111111111111111111111", "positions_angstrom": [[2.293, 9.936, 7.094], [7.042, 0.042, 10.429], [4.503, 10.038, 16.287], [2.785, 5.546, 10.56], [10.026, 10.475, 7.3], [0.398, 8.163, 15.948], [7.614, 9.796, 5.991], [3.198, 8.731, 6.5], [0.568, 2.601, 8.567], [4.278, 1.505, 12.383], [9.346, 1.275, 5.203], [3.896, 0.221, 11.496], [1.461, 1.271, 8.575], [9.196, 4.045, 5.334], [8.035, 4.959, 12.63], [6.528, 6.558, 9.664], [7.899, 7.607, 15.496], [6.15, 9.936, 8.146], [1.002, 10.329, 7.994], [7.108, 4.21, 11.55], [3.392, 6.002, 7.376], [3.493, 7.612, 7.653], [7.781, 2.815, 11.075], [0.441, 7.893, 5.7], [5.853, 1.203, 6.185], [0.282, 7.858, 7.341], [1.754, 5.787, 7.443], [6.083, 5.442, 6.642], [7.021, 5.128, 10.238], [4.467, 0.378, 9.986], [0.398, 6.431, 8.152], [9.341, 2.633, 6.123], [5.239, 7.008, 10.562], [3.749, 3.168, 10.54], [2.081, 8.043, 5.428], [0.166, 2.857, 7.025], [4.703, 9.292, 6.018], [3.002, 4.228, 9.624], [6.062, 10.117, 6.53], [10.09, 9.16, 5.118], [5.679, 3.831, 12.182], [6.029, 2.026, 8.645], [4.229, 3.116, 12.117], [9.2, 10.286, 5.894], [0.793, 9.458, 9.346], [1.531, 3.763, 9.148], [1.314, 9.282, 10.85], [9.614, 5.577, 7.556], [9.212, 0.663, 11.73], [4.69, 7.281, 15.456], [9.928, 2.419, 9.72], [6.267, 6.156, 8.085], [5.131, 8.826, 15.411], [4.55, 5.86, 6.175], [2.242, 7.888, 10.852], [10.116, 6.56, 5.188], [7.469, 5.895, 5.868], [5.995, 3.833, 6.646], [8.076, 2.392, 7.103], [5.942, 0.524, 9.34], [4.533, 9.395, 12.167], [9.087, 5.544, 5.979], [9.257, 2.21, 11.183], [3.85, 4.76, 8.346], [2.407, 7.87, 13.373], [0.773, 5.82, 12.144], [7.695, 7.722, 9.89], [1.473, 6.412, 10.877], [6.465, 2.39, 7.128], [4.701, 6.63, 13.953], [0.356, 6.513, 9.719], [8.311, 8.063, 13.995], [6.631, 4.571, 19.738], [-0.037, 3.809, 16.29], [4.471, 0.588, 21.533], [7.963, 1.85, 23.112], [3.765, 1.841, 18.8], [0.917, 5.843, 19.375], [2.633, 3.302, 18.121], [6.209, 3.001, 23.541], [3.95, 9.382, 17.718], [9.083, 8.231, 17.125], [9.709, 4.436, 22.01], [10.518, 8.9, 11.744], [4.47, 5.838, 21.528], [9.716, 0.56, 23.486], [0.959, 0.594, 21.529], [4.465, 7.098, 23.109], [0.83, 0.052, 14.324], [3.855, 4.55, 17.318], [9.718, 8.251, 23.539], [7.966, 8.566, 21.726], [4.467, 8.565, 21.721], [5.907, 7.245, 19.585], [3.158, 7.145, 16.067], [4.463, 1.85, 23.112], [8.63, 3.452, 17.327], [4.382, 10.617, 19.348], [7.836, 1.403, 14.668], [9.522, 1.01, 13.824], [6.21, 10.014, 19.914], [0.96, 1.851, 23.111], [2.566, 4.48, 19.855], [0.96, 3.318, 21.719], [0.962, 7.101, 23.106], [9.066, 9.51, 14.028], [-0.2, 2.035, 15.427], [7.19, 1.794, 16.478], [6.219, 0.56, 23.484], [4.462, 3.312, 21.717], [2.712, 5.808, 23.471], [9.715, 9.688, 22.013], [7.958, 5.844, 21.529], [2.711, 4.431, 22.007], [7.96, 3.317, 21.721], [0.954, 5.841, 21.526], [6.324, 3.497, 16.064], [7.087, 1.739, 18.61], [9.892, 9.786, 19.944], [0.77, 0.582, 19.413], [2.576, 7.0, 18.956], [2.713, 8.248, 23.537], [2.579, 10.014, 19.94], [8.243, 3.252, 19.28], [8.159, 8.43, 18.892], [6.213, 5.809, 23.485], [9.629, 4.763, 19.895], [6.213, 8.25, 23.543], [8.077, 10.506, 19.229], [6.218, 9.684, 22.015], [7.971, 0.593, 21.53], [1.466, 0.976, 16.086], [7.65, 6.644, 19.603], [6.211, 4.435, 22.012], [8.222, 6.196, 17.717], [9.71, 3.002, 23.539], [2.713, 0.559, 23.48], [7.964, 7.098, 23.113], [2.712, 3.0, 23.537], [0.15, 7.409, 18.346], [0.996, 4.729, 17.742], [0.965, 8.568, 21.715], [9.709, 5.81, 23.481], [2.716, 9.684, 22.012], [8.979, 4.771, 15.183], [8.235, 9.151, 11.161], [3.306, 3.843, 13.177], [4.129, 7.518, 12.196], [3.098, 4.735, 15.102], [3.193, 10.652, 15.606], [9.475, 1.72, 19.62], [9.912, 4.971, 13.326], [0.902, 4.806, 14.801], [5.628, 6.333, 16.352], [7.336, 8.214, 12.703], [1.973, 8.184, 17.44], [9.595, 7.095, 13.632], [0.686, 8.522, 13.935], [1.178, 10.083, 17.613], [2.227, 2.872, 16.076], [8.595, 10.263, 17.246], [5.622, 0.606, 16.676], [2.269, 10.472, 11.374], [4.471, 5.776, 19.096], [0.976, 2.028, 17.983], [9.959, 2.866, 12.55], [7.316, 5.198, 16.218]]}, "run_times": ["melt and quench of 2 cells with the learned potential PET-MAD, 64 runs (167 atoms): 2,199 to 8,080 s each on 4 vCPUs (AMD EPYC, Intel Xeon).", "r²SCAN relaxation in VASP, 128 runs (167 atoms): 835 to 5,429 s each on 16 vCPUs (AMD EPYC, Intel Xeon).", "HSE06 single point in VASP, 4 runs (167 atoms): 1,705 to 3,071 s each on 16 vCPUs (AMD EPYC, Intel Xeon)."]}